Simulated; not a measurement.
{"material": "amorphous Zr₆₁Ti₃₉ oxide", "family": "optical oxide films and glasses", "design": {"base": "Zr", "second": "Ti", "second_percent": 39, "third": null, "third_percent": 0, "fourth": null, "fourth_percent": 0}, "nominal_atomic_percent": {"O": 66.67, "Ti": 13.0, "Zr": 20.33}, "method": "One cell of this glass, which learned potentials quenched from the melt and DFT then relaxed. One cell's values scatter about the glass's. Springs kept the hot anions from pairing. So fast a quench leaves more disorder than a real glass has, and the composition may really crystallise or unmix. VASP then calculated the cells in r²SCAN+rVV10 at one k-point, without spin. A cell counts as relaxed if no force is over 0.15 eV/Å. A learned potential proposes how the ions follow a strain or a field, and directions in which it slides are pinned. That can leave one cell's modulus a fifth too high. The moduli are Voigt's averages, an upper bound. Neighbours are counted within 1.32 times the cation's usual distance to its three nearest anions, and their means are over the cations. The mean bond length averages each kind of bond's median. The formation energy is from the elements' crystals and molecules, whose runs had their own cutoff and k-meshes, with no correction. The electrons' responses are plain r²SCAN's. The spectrum is of independent electrons on a finer mesh, with the empty bands raised by HSE06's shift. Tauc's line is fitted where α is 30,000 to 200,000 per cm, and no gap is given where it ends well below the cells' lowest transitions. The index is at 633 nm, from ε∞ in a finite field, with that spectrum's dispersion.", "check_against_measurements": {"summary": "Against measurements on dense films and bulk glasses of oxides and oxynitrides, this method's mean error, and its root-mean-square error in a change, were: density 1% low and 5% (45 cases); Young's modulus 18% low and 21% (29 cases); index 1% high and 3% (34 cases); dielectric constant κ 3% low and 37% (76 cases); Tauc gap 13% low and 23% (31 cases, and 1 with no value). Over amorphous materials of all sorts, they were 1% high and 2% for 50 bond lengths, and 1% high and 13% for 53 coordination numbers. No formation energy or thermal conductivity was compared.", "properties": {"density": {"bar": "met", "least_change_taken_as_resolved": "12%"}, "Young's modulus": {"bar": "missed, with an error in a change of 21% (23% among films), against a bar of 11% and 64% for predicting no change", "least_change_taken_as_resolved": "26%"}, "refractive index": {"bar": "missed, with an error in a change of 4.1% among films, against a bar of 3.5% and 19% for predicting no change", "least_change_taken_as_resolved": "7%"}, "dielectric constant κ": {"bar": "missed, with an error in a change of 37% (45% among films), against a bar of 15% and 90% for predicting no change", "least_change_taken_as_resolved": "57%"}, "Tauc gap": {"bar": "missed, with an error in a change of 23%, against a bar of 9% and 39% for predicting no change", "least_change_taken_as_resolved": "26%"}, "mean bond length": {"bar": "missed, with an error in a change of 2.7% among films, against a bar of 2% and 22% for predicting no change", "least_change_taken_as_resolved": "4%"}, "mean coordination number": {"bar": "missed, with an error in a change of 13% (15% among films), against a bar of 10% and 69% for predicting no change", "least_change_taken_as_resolved": "17%"}}}, "known_limit": "In the comparison with measurements, five of nine films with much La or Zr had a calculated κ of 1.6 to 1.8 times the measured one, though two of LaLuO₃ had a third too little. So a rise in κ that comes from adding either may not be real.", "atoms_in_the_cell": {"O": 66, "Ti": 13, "Zr": 20}, "density_g_per_cm3": 4.809, "youngs_modulus_gpa": 135.83, "mean_coordination": 6.0, "mean_bond_length_angstrom": 2.06, "formation_energy_ev_per_atom": -3.51, "static_dielectric_constant": 24.612, "refractive_index": 2.253, "tauc_gap_ev": 4.173, "bulk_modulus_gpa": 111.644, "shear_modulus_gpa": 52.354, "electronic_dielectric_constant": 4.852, "hse06_gap_between_levels_at_gamma_ev": 3.834, "failures": [], "structure_from_the_learned_potential": {"cubic_cell_side_angstrom": 10.661, "positions_angstrom": {"O": [[8.341, 7.042, 0.002], [7.919, 3.93, 8.342], [5.417, 9.892, 1.515], [6.848, 9.506, 8.472], [5.497, 0.021, 6.569], [0.294, 2.651, 7.281], [3.088, 2.956, 8.139], [0.688, 10.45, 6.361], [10.397, 7.704, 1.986], [4.362, 0.459, 8.686], [7.204, 2.581, 1.315], [4.542, 1.789, 1.8], [3.765, 7.23, 7.027], [1.029, 7.437, 7.283], [2.782, 4.092, 1.338], [1.952, 8.405, 4.938], [8.071, 9.765, 5.506], [0.651, 2.138, 1.792], [2.58, 1.687, 0.132], [8.278, 9.865, 0.265], [3.862, 6.349, 4.605], [1.17, 3.992, 9.603], [10.488, 4.746, 2.101], [6.821, 0.442, 3.457], [2.987, 1.5, 5.917], [5.946, 8.072, 3.472], [2.244, 7.53, 2.385], [5.635, 5.239, 7.147], [8.948, 1.143, 2.222], [2.782, 3.608, 3.946], [10.602, 8.618, 9.563], [4.839, 3.319, 10.26], [5.776, 2.494, 7.472], [2.429, 7.76, 9.712], [1.23, 0.074, 9.15], [9.911, 2.015, 10.237], [6.504, 5.555, 4.765], [0.571, 6.388, 0.086], [1.335, 5.93, 4.168], [8.045, 6.937, 8.132], [9.55, 1.163, 4.778], [6.994, 2.489, 5.254], [5.683, 6.739, 9.357], [3.333, 5.444, 9.69], [6.236, 0.912, 10.255], [1.941, 0.721, 3.707], [4.574, 6.946, 1.488], [6.501, 5.122, 0.788], [10.283, 5.47, 8.198], [0.277, 3.493, 4.738], [9.039, 4.555, 10.632], [0.385, 10.303, 1.123], [9.928, 7.036, 4.845], [9.643, 9.006, 7.417], [2.86, 9.637, 7.116], [8.63, 0.998, 7.624], [8.611, 3.477, 3.349], [2.909, 9.682, 1.14], [5.992, 8.113, 6.26], [4.552, 8.938, 9.824], [5.041, 4.562, 2.731], [10.502, 9.407, 3.911], [8.847, 5.032, 5.981], [2.03, 5.124, 6.736], [4.061, 9.804, 4.366], [8.382, 6.073, 2.643]], "Ti": [[5.589, 3.465, 1.238], [8.023, 1.832, 3.979], [9.657, 6.183, 1.123], [0.787, 1.029, 10.643], [2.404, 6.754, 5.894], [0.937, 9.364, 7.935], [0.604, 7.782, 3.711], [9.39, 10.63, 6.308], [4.126, 1.726, 7.382], [2.479, 10.285, 5.414], [3.018, 3.617, 9.992], [5.31, 6.458, 5.877], [4.244, 7.099, 10.283]], "Zr": [[4.07, 8.735, 2.573], [0.023, 0.468, 3.083], [2.984, 5.389, 2.911], [6.203, 9.687, 4.851], [6.402, 6.142, 2.725], [7.334, 5.536, 9.596], [7.075, 4.089, 6.415], [4.246, 0.243, 0.096], [9.591, 6.83, 6.874], [2.685, 2.289, 2.437], [7.156, 0.388, 1.333], [9.977, 3.48, 8.719], [9.387, 3.118, 1.413], [6.742, 0.845, 8.291], [8.531, 8.656, 9.383], [4.824, 9.03, 7.795], [9.871, 5.004, 4.115], [1.472, 6.031, 8.951], [1.699, 3.239, 6.02], [1.194, 8.407, 0.602]]}}, "structure_relaxed_by_dft": {"cubic_cell_side_angstrom": 10.654, "positions_angstrom": {"O": [[8.335, 7.041, 10.641], [7.888, 3.944, 8.323], [5.408, 9.895, 1.542], [6.847, 9.523, 8.464], [5.447, 0.02, 6.582], [0.302, 2.644, 7.257], [3.062, 2.94, 8.113], [0.712, 10.442, 6.337], [10.389, 7.68, 1.983], [4.347, 0.444, 8.699], [7.208, 2.602, 1.277], [4.552, 1.796, 1.808], [3.781, 7.247, 7.006], [1.039, 7.427, 7.274], [2.777, 4.087, 1.336], [1.961, 8.394, 4.925], [7.998, 10.0, 5.618], [0.652, 2.126, 1.81], [2.581, 1.679, 0.137], [8.266, 9.827, 0.295], [3.861, 6.34, 4.599], [1.158, 3.955, 9.589], [10.472, 4.723, 2.096], [6.822, 0.447, 3.459], [2.978, 1.485, 5.903], [5.93, 8.062, 3.488], [2.241, 7.511, 2.384], [5.613, 5.248, 7.128], [8.936, 1.133, 2.234], [2.794, 3.604, 3.95], [10.612, 8.569, 9.532], [4.814, 3.268, 10.239], [5.727, 2.498, 7.469], [2.44, 7.744, 9.698], [1.212, 0.072, 9.139], [9.906, 2.018, 10.248], [6.504, 5.542, 4.753], [0.574, 6.367, 0.092], [1.327, 5.931, 4.173], [8.054, 6.956, 8.116], [9.638, 1.173, 4.782], [7.073, 2.41, 5.351], [5.667, 6.788, 9.286], [3.329, 5.419, 9.671], [6.248, 0.899, 10.232], [1.952, 0.688, 3.699], [4.56, 6.941, 1.48], [6.449, 5.146, 0.741], [10.265, 5.448, 8.196], [0.293, 3.5, 4.732], [9.007, 4.554, 10.623], [0.377, 10.29, 1.095], [9.908, 7.024, 4.838], [9.653, 9.049, 7.399], [2.855, 9.632, 7.117], [8.688, 1.091, 7.744], [8.591, 3.441, 3.372], [2.89, 9.673, 1.142], [6.03, 8.119, 6.254], [4.55, 8.936, 9.848], [5.043, 4.559, 2.717], [10.48, 9.384, 3.906], [8.843, 5.02, 5.986], [2.039, 5.126, 6.74], [4.071, 9.808, 4.361], [8.363, 6.036, 2.614]], "Ti": [[5.579, 3.468, 1.214], [8.061, 1.785, 4.033], [9.635, 6.157, 1.1], [0.788, 1.039, 10.632], [2.412, 6.749, 5.887], [0.977, 9.355, 7.917], [0.594, 7.763, 3.694], [9.414, 0.067, 6.383], [4.109, 1.678, 7.377], [2.462, 10.28, 5.393], [3.0, 3.592, 9.948], [5.32, 6.479, 5.857], [4.239, 7.074, 10.266]], "Zr": [[4.056, 8.729, 2.574], [0.03, 0.444, 3.064], [2.974, 5.382, 2.904], [6.17, 9.707, 4.854], [6.387, 6.145, 2.711], [7.319, 5.556, 9.564], [7.059, 4.09, 6.397], [4.247, 0.233, 0.1], [9.6, 6.826, 6.865], [2.687, 2.285, 2.435], [7.15, 0.394, 1.335], [9.935, 3.443, 8.691], [9.365, 3.109, 1.417], [6.749, 0.872, 8.269], [8.538, 8.671, 9.371], [4.84, 9.007, 7.822], [9.857, 4.986, 4.112], [1.457, 6.012, 8.946], [1.725, 3.238, 6.011], [1.191, 8.39, 0.597]]}}, "run_times": ["melt and quench on the learned potential PET-MAD-S 1.6, 6 runs (99 to 102 atoms): 6,773 to 9,189 s each on 4 vCPUs (AMD EPYC).", "r²SCAN+rVV10 relaxation in VASP, 6 runs (99 to 102 atoms): 371 to 1,358 s each on 16 vCPUs (AMD EPYC, Intel Xeon).", "r²SCAN response to a field in VASP, 4 runs (99 to 102 atoms): 1,044 to 1,435 s each on 16 vCPUs (Intel Xeon).", "r²SCAN+rVV10 force constants in VASP, 4 runs (99 to 102 atoms): 698 to 1,216 s each on 16 vCPUs (AMD EPYC, Intel Xeon).", "r²SCAN+rVV10 elastic constants in VASP, 6 runs (99 to 102 atoms): 829 to 1,401 s each on 16 vCPUs (AMD EPYC, Intel Xeon).", "HSE06 levels in VASP, 4 runs (99 to 102 atoms): 187 to 759 s each on 16 vCPUs (AMD EPYC, Intel Xeon).", "r²SCAN optical spectrum in VASP, 4 runs (99 to 102 atoms): 704 to 1,151 s each on 16 vCPUs (AMD EPYC, Intel Xeon)."]}